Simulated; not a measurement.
{"formula": "La2CuAu4Al3", "space_group": "P-4m2", "property": "Bader charges", "method": {"name": "r²SCAN, with Bader's analysis of the density", "program": "our DFT code", "known_error": "In our tests on over 100 crystals, our DFT code's and VASP's mean charges of an element differed by 0.01 e in the median, and by about 0.3 e at most, in perchlorates, where our DFT code's match a calculation with all the electrons."}, "notes": ["Sites are numbered by element in the order of the structure's list, and are given only where an element's atoms differ by 0.05 e or more.", "A Bader charge is not an oxidation state: in a salt it's usually smaller, and in an alloy it also counts how the atoms share the space.", "Our own script averages the atoms' charges, and gives any maximum of the density on a bond between two like atoms of a non-metal or metalloid to those atoms.", "Electrons between the atoms, as in an electride, count as an atom's unless the density has a maximum there.", "The values leave out spin–orbit coupling."], "structure": {"cell": {"a": 4.482, "c": 10.245}, "sites": [["La", "2g", 0, 0.5, 0.2424], ["Cu", "1a", 0, 0, 0], ["Au", "1c", 0.5, 0.5, 0.5], ["Au", "1d", 0, 0, 0.5], ["Au", "2g", 0, 0.5, 0.8736], ["Al", "1b", 0.5, 0.5, 0], ["Al", "2g", 0, 0.5, 0.6279]], "relaxed_in": "r²SCAN", "starting_structure": "a calculated one from the Alexandria database"}, "values": {"mean_charges_e": {"La": 1.62, "Cu": 0.01, "Au": -2.01, "Al": 1.6}, "charges_of_unlike_sites_e": {"Au1": -1.81, "Au2": -1.86, "Au3": -2.19, "Al1": 1.5, "Al2": 1.64}, "mean_basin_volumes_Å3": {"La": 22.3, "Cu": 14.6, "Au": 29.9, "Al": 9.0}}, "ground_state": {"method": "r²SCAN", "program": "our DFT code", "energy_above_hull_meV_per_atom": 41, "magnetic_order": "none"}, "run_times": {"this_property": ["Our DFT code, r²SCAN single point with Bader charges (10 atoms, 432 k-points): 41 s on 4 vCPUs (AMD EPYC)."]}}